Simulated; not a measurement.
{"formula": "TlFeP3O9", "space_group": "P1", "property": "electric field gradients and quadrupole couplings", "method": {"name": "r²SCAN+U (U = 2.5 eV on Fe)", "program": "dft", "known_error": "In our tests on 74 crystals, none a known magnet or with a U, 83 quadrupole couplings lay typically 10% from the measured ones, but small ones can be far off, and in four salts with nearly degenerate d orbitals Fe's Mössbauer splittings were mostly 1.6 to 3 times too large."}, "notes": ["The gradients are for atoms at rest. Vzz is the tensor's principal value of largest size. A coupling is the size of eQVzz/h, for the isotope's tabulated quadrupole moment Q (Stone, IAEA, INDC(NDS)-0833, 2021). A site's number counts its element's sites in the structure's order.", "Spin–orbit coupling is left out, which can move the gradients at and beside Tl. In our tests it moved some heavy elements' by next to nothing, and Bi's in Bi₂Se₃ by over half.", "We haven't compared a gradient at Tl with measurement, so the known error doesn't cover it.", "The gradients are those of the magnetic state, whose order, uneven filling of the orbitals or slight distortion can give a site a gradient or an asymmetry that the structure's symmetry forbids. Where it makes a site's atoms differ, the largest is given. An NQR line leaves out the hyperfine field of that order, which would split it.", "The remaining notes are on the crystal's structure and ground state.", "In our tests on oxides, the gap in r²SCAN with a U missed measured ones by 0.5 eV on average, and was about as often too wide as too narrow.", "With spin–orbit coupling a gap in r²SCAN+U is usually too narrow, so it needn't be nearer the real one than the gap without.", "r²SCAN+U can choose the wrong magnetic order, or give one to a crystal that really has none.", "With a U, an order of the d orbitals can distort a crystal far more than it really does."], "caution": "The crystal's structure or ground state is in some doubt; see the notes after the results.", "values": {"sites": {"Tl": {"Vzz_1e21_V_per_m2": -10.5, "asymmetry": 0.12}, "Fe": {"Vzz_1e21_V_per_m2": 19.5, "asymmetry": 0.43}, "P1": {"Vzz_1e21_V_per_m2": -8.07, "asymmetry": 0.43}, "P2": {"Vzz_1e21_V_per_m2": -8.33, "asymmetry": 0.43}, "P3": {"Vzz_1e21_V_per_m2": -7.84, "asymmetry": 0.45}, "O1": {"Vzz_1e21_V_per_m2": 13.2, "asymmetry": 0.49, "Vzz_axis": "at 24° to its shortest bond (to P)", "isotope": "17O", "quadrupole_coupling_size_MHz": 8.16, "highest_NQR_line_MHz": 2.35}, "O2": {"Vzz_1e21_V_per_m2": 8.71, "asymmetry": 0.25, "Vzz_axis": "towards a neighbouring P", "isotope": "17O", "quadrupole_coupling_size_MHz": 5.39, "highest_NQR_line_MHz": 1.6}, "O3": {"Vzz_1e21_V_per_m2": 13.3, "asymmetry": 0.48, "Vzz_axis": "at 23° to its shortest bond (to P)", "isotope": "17O", "quadrupole_coupling_size_MHz": 8.22, "highest_NQR_line_MHz": 2.37}, "O4": {"Vzz_1e21_V_per_m2": 8.52, "asymmetry": 0.25, "Vzz_axis": "towards a neighbouring P", "isotope": "17O", "quadrupole_coupling_size_MHz": 5.28, "highest_NQR_line_MHz": 1.56}, "O5": {"Vzz_1e21_V_per_m2": 8.58, "asymmetry": 0.22, "Vzz_axis": "towards a neighbouring P", "isotope": "17O", "quadrupole_coupling_size_MHz": 5.31, "highest_NQR_line_MHz": 1.58}, "O6": {"Vzz_1e21_V_per_m2": 8.71, "asymmetry": 0.34, "Vzz_axis": "towards a neighbouring P", "isotope": "17O", "quadrupole_coupling_size_MHz": 5.39, "highest_NQR_line_MHz": 1.58}, "O7": {"Vzz_1e21_V_per_m2": 8.59, "asymmetry": 0.31, "Vzz_axis": "towards a neighbouring P", "isotope": "17O", "quadrupole_coupling_size_MHz": 5.32, "highest_NQR_line_MHz": 1.57}, "O8": {"Vzz_1e21_V_per_m2": 13.2, "asymmetry": 0.51, "Vzz_axis": "at 24° to its shortest bond (to P)", "isotope": "17O", "quadrupole_coupling_size_MHz": 8.15, "highest_NQR_line_MHz": 2.34}, "O9": {"Vzz_1e21_V_per_m2": 8.75, "asymmetry": 0.32, "Vzz_axis": "towards a neighbouring P", "isotope": "17O", "quadrupole_coupling_size_MHz": 5.42, "highest_NQR_line_MHz": 1.59}}}, "structure": {"cell": {"a": 6.452, "b": 6.478, "c": 6.504, "alpha": 107.33, "beta": 107.38, "gamma": 107.54}, "sites": [["Tl", "1a", 0, 0, 0], ["Fe", "1a", 0.5084, 0.508, 0.5097], ["P", "1a", 0.4056, 0.9903, 0.5482], ["P", "1a", 0.5475, 0.4065, 0.9894], ["P", "1a", 0.9882, 0.5477, 0.4055], ["O", "1a", 0.1305, 0.7954, 0.3975], ["O", "1a", 0.1479, 0.426, 0.4481], ["O", "1a", 0.3959, 0.1338, 0.7928], ["O", "1a", 0.42, 0.4444, 0.1431], ["O", "1a", 0.4467, 0.1458, 0.4227], ["O", "1a", 0.5655, 0.8707, 0.6016], ["O", "1a", 0.6063, 0.5697, 0.8748], ["O", "1a", 0.7936, 0.3948, 0.1338], ["O", "1a", 0.8683, 0.5982, 0.5655]], "relaxed_in": "r²SCAN+U (U = 2.5 eV on Fe)", "starting_structure": "a guess, made by putting other elements into another crystal's structure, and relaxing or resizing it with learned potentials"}, "ground_state": {"method": "r²SCAN+U", "program": "dft", "energy_above_hull_meV_per_atom": 0, "magnetic_order": "antiferromagnetic"}, "notes_on_the_results": {"notes": ["By Löwdin's projections, O1's p orbital along the axis of Vzz holds 1.48 electrons, and the two across it 1.80 each on average; O3's p orbital along the axis of Vzz holds 1.48 electrons, and the two across it 1.80 each on average; O8's p orbital along the axis of Vzz holds 1.48 electrons, and the two across it 1.80 each on average. These counts move charge from anions to cations, so they compare only between sites with like neighbours, and to about 0.03 electron. In our tests such counts followed large changes of a gradient, but not always those of about 10%.", "The remaining notes are on the crystal's structure and ground state.", "The crystal's structure is within 0.1 Å of space group R3.", "The crystal's relaxation began in space group R3 with 14 atoms in the primitive cell, and didn't keep that symmetry.", "The electrons with a U may settle in several states, and this is the lowest that a search found in this cell."]}, "run_times": {"this_property": ["r²SCAN+U single point with electric field gradients (28 atoms, 90 k-points, spin-polarised): 90 s on 16 vCPUs (Intel Xeon).", "r²SCAN+U single point (28 atoms, 90 k-points, spin-polarised): 2.4 min on 16 vCPUs (Intel Xeon).", "Together these used 63 vCPU-minutes."]}}